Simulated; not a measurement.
{"formula": "C5H3CoN8NaO2", "space_group": "C2/c", "property": "one free layer's structure and bands, and the energy to peel it off the crystal", "method": {"name": "r²SCAN+rVV10, with HSE06 for the gap that is marked so", "program": "dft", "known_error": "Layers with moments or a Hubbard U are all but untested against measurement, and in our tests of r²SCAN+rVV10 on others its exfoliation energies lay within the wide scatter of measurements for three crystals and 35% under the one measurement for a fourth, the gaps of 11 monolayers were on average a fifth narrower than tunnelling spectra give on a substrate (which itself narrows them), and the ionisation energies of three dichalcogenides were within 0.15 eV of the usual values on a substrate, so that with the narrow gaps their affinities came out 0.4 to 0.6 eV too large, while wide-gap BN's ionisation energy was 1.5 eV too small. Those tests were all without HSE06."}, "notes": ["X lies along the layer's a, and Y along its b.", "The layer's values leave out spin–orbit coupling.", "The free layer keeps the order of spins that it has within the crystal, and no other was tried.", "The shortest contact between the crystal's layers is N–H.", "The layer was relaxed with about 14 Å of vacuum between its images, keeping its symmetry, and wasn't tested for distortions or unstable vibrations. Its cell is converged to about 0.3% by its stress, with any steps made between relaxations in fixed cells.", "The space group and the ground state are the bulk crystal's, as are the sizes of the errors in the later notes, though their warnings about the method hold for the layer too.", "The remaining notes are on the crystal's structure and ground state.", "r²SCAN makes azides too stable beside N₂. So an azide can seem stable though the real one would release energy by giving off N₂.", "Without a U, the gap in r²SCAN+rVV10 of a compound with moments on an open d shell can be several times too narrow.", "r²SCAN+rVV10 can choose the wrong magnetic order, or give one to a crystal that really has none."], "caution": "Some of these results are doubtful; see the notes after them.", "structure": {"free_layer": {"layer_group_in_its_standard_setting": "p2_1/b11", "cell": {"a": 6.037, "b": 10.663, "gamma": 90.0}, "columns": ["element", "x", "y", "height_Å", "moment_within_its_sphere_μB"], "atoms": [["Na", 0.3103, 0.6736, -0.18, 0.0], ["Na", 0.8103, 0.8264, -0.18, 0.0], ["Na", 0.1897, 0.1736, 0.18, 0.0], ["Na", 0.6897, 0.3264, 0.18, 0.0], ["Co", 0.1873, 0.1816, -2.969, -2.46], ["Co", 0.6873, 0.3184, -2.969, -2.46], ["Co", 0.3127, 0.6816, 2.969, 2.46], ["Co", 0.8127, 0.8184, 2.969, 2.46], ["C", 0.3982, 0.8999, -5.904, 0.0], ["C", 0.8982, 0.6001, -5.904, 0.0], ["C", 0.349, 0.0159, -5.335, 0.0], ["C", 0.849, 0.4841, -5.335, 0.0], ["C", 0.2999, 0.8013, -3.991, 0.0], ["C", 0.8, 0.6987, -3.991, 0.0], ["C", 0.2523, 0.9157, -3.4, 0.01], ["C", 0.7523, 0.5843, -3.4, 0.01], ["C", 0.1719, 0.9292, -1.994, 0.0], ["C", 0.6719, 0.5708, -1.994, 0.0], ["C", 0.3281, 0.4292, 1.994, 0.0], ["C", 0.8281, 0.0708, 1.994, 0.0], ["C", 0.2477, 0.4157, 3.4, -0.01], ["C", 0.7477, 0.0843, 3.4, -0.01], ["C", 0.2001, 0.3013, 3.991, 0.0], ["C", 0.7, 0.1987, 3.991, 0.0], ["C", 0.151, 0.5159, 5.335, 0.0], ["C", 0.651, 0.9841, 5.335, 0.0], ["C", 0.1018, 0.3999, 5.904, 0.0], ["C", 0.6018, 0.1001, 5.904, 0.0], ["O", 0.137, 0.0418, -1.625, -0.04], ["O", 0.637, 0.4582, -1.625, -0.04], ["O", 0.142, 0.8343, -1.294, 0.0], ["O", 0.642, 0.6657, -1.294, 0.0], ["O", 0.358, 0.3343, 1.294, 0.0], ["O", 0.858, 0.1657, 1.294, 0.0], ["O", 0.363, 0.5418, 1.625, 0.04], ["O", 0.863, 0.9582, 1.625, 0.04], ["N", 0.3304, 0.3821, -6.145, -0.06], ["N", 0.8304, 0.1179, -6.145, -0.06], ["N", 0.3735, 0.7926, -5.244, 0.01], ["N", 0.8735, 0.7074, -5.244, 0.01], ["N", 0.3603, 0.3413, -5.1, 0.0], ["N", 0.8603, 0.1587, -5.1, 0.0], ["N", 0.2771, 0.0236, -4.078, -0.04], ["N", 0.7771, 0.4764, -4.078, -0.04], ["N", 0.3931, 0.2995, -3.991, -0.03], ["N", 0.8931, 0.2005, -3.991, -0.03], ["N", 0.0385, 0.3096, -1.634, -0.01], ["N", 0.5385, 0.1904, -1.634, -0.01], ["N", 0.0994, 0.4167, -1.603, 0.0], ["N", 0.5994, 0.0833, -1.603, 0.0], ["N", 0.1482, 0.5209, -1.585, -0.03], ["N", 0.6482, 0.9791, -1.585, -0.03], ["N", 0.3518, 0.0209, 1.585, 0.03], ["N", 0.8518, 0.4791, 1.585, 0.03], ["N", 0.4006, 0.9167, 1.603, 0.0], ["N", 0.9006, 0.5833, 1.603, 0.0], ["N", 0.4615, 0.8096, 1.634, 0.01], ["N", 0.9615, 0.6904, 1.634, 0.01], ["N", 0.1069, 0.7995, 3.991, 0.03], ["N", 0.6069, 0.7005, 3.991, 0.03], ["N", 0.2229, 0.5236, 4.078, 0.04], ["N", 0.7229, 0.9764, 4.078, 0.04], ["N", 0.1397, 0.8413, 5.1, 0.0], ["N", 0.6397, 0.6587, 5.1, 0.0], ["N", 0.1265, 0.2926, 5.244, -0.01], ["N", 0.6265, 0.2074, 5.244, -0.01], ["N", 0.1696, 0.8821, 6.145, 0.06], ["N", 0.6696, 0.6179, 6.145, 0.06], ["H", 0.4605, 0.8949, -6.919, 0.0], ["H", 0.9605, 0.6051, -6.919, 0.0], ["H", 0.3693, 0.1023, -5.889, 0.0], ["H", 0.8693, 0.3977, -5.889, 0.0], ["H", 0.278, 0.7153, -3.425, 0.0], ["H", 0.778, 0.7847, -3.425, 0.0], ["H", 0.222, 0.2153, 3.425, 0.0], ["H", 0.722, 0.2847, 3.425, 0.0], ["H", 0.1307, 0.6023, 5.889, 0.0], ["H", 0.6307, 0.8977, 5.889, 0.0], ["H", 0.0395, 0.3949, 6.919, 0.0], ["H", 0.5395, 0.1051, 6.919, 0.0]], "relaxed_in": "r²SCAN+rVV10"}, "bulk_crystal": {"cell": {"a": 29.027, "b": 10.595, "c": 6.039, "beta": 96.97}, "sites": [["Na", "8f", 0.2441, 0.0773, 0.1914], ["Co", "8f", 0.1468, 0.4295, 0.7539], ["C", "8f", 0.0412, 0.1425, 0.544], ["C", "8f", 0.0627, 0.2601, 0.576], ["C", "8f", 0.1091, 0.0448, 0.6661], ["C", "8f", 0.1308, 0.1608, 0.7011], ["C", "8f", 0.1806, 0.1762, 0.7944], ["O", "8f", 0.1936, 0.2902, 0.8274], ["O", "8f", 0.2054, 0.0818, 0.8371], ["N", "8f", 0.0396, 0.3568, 0.0655], ["N", "8f", 0.0642, 0.0349, 0.5888], ["N", "8f", 0.0743, 0.4047, 0.047], ["N", "8f", 0.1074, 0.269, 0.6554], ["N", "8f", 0.1112, 0.4534, 0.0261], ["N", "8f", 0.193, 0.4399, 0.4258], ["N", "8f", 0.1922, 0.2269, 0.3175], ["N", "8f", 0.1928, 0.3319, 0.3659], ["H", "8f", 0.0047, 0.1359, 0.4812], ["H", "8f", 0.0434, 0.3464, 0.5376], ["H", "8f", 0.1288, 0.0415, 0.203]], "relaxed_in": "r²SCAN+rVV10", "starting_structure": "a measured one from the Crystallography Open Database"}}, "values": {"exfoliation_energy_meV_per_Å2": 15.8, "exfoliation_energy_meV_per_atom": 13, "layer_band_gap_eV": 1.47, "layer_gap_is_direct": null, "layer_least_direct_gap_eV": 1.48, "layer_least_direct_gap_at": "Y", "layer_band_gap_hse06_eV": 3.19, "layer_ionisation_energy_eV": 5.21, "layer_electron_affinity_eV": 3.74, "layer_magnetic_order": "antiferromagnetic", "layer_thickness_between_outermost_nuclei_Å": 13.84, "layer_strain_when_freed_percent": {"least": 0.0, "greatest": 0.6}, "layer_spacing_in_the_crystal_Å": 14.41, "shortest_contact_between_layers_Å": 2.42}, "ground_state": {"method": "r²SCAN+rVV10", "program": "dft", "energy_above_hull_meV_per_atom": 310, "magnetic_order": "antiferromagnetic", "kind_of_order_is_decided_in_this_method": false}, "notes_on_the_results": {"notes": ["The layer changes its shape when it's freed, with atoms moving by up to 0.5 Å.", "The layer's gap comes out indirect, with its valence top at Γ and its conduction bottom at Y, but by under 0.1 eV, too little for the method to settle.", "In HSE06, by the DFT code, at the same positions and without spin–orbit coupling, the layer's gap is 3.19 eV. The crystal's gap in HSE06 is 3.17 eV.", "The remaining notes are on the crystal's structure and ground state.", "The magnetic order is undecided, since the lowest states are too close to rank with confidence."]}, "run_times": {"this_property": ["r²SCAN+rVV10 single point, 8 runs (80 atoms, spin-polarised): from 51 s to 2.5 min (both of those: 24 k-points) on 16 vCPUs, summing to 11 min.", "r²SCAN+rVV10 relaxation in a fixed cell, 5 runs (80 atoms, spin-polarised): from 2.0 min (12 k-points, cell with vacuum, 10 steps) to 4.1 min (12 k-points, cell with vacuum, 15 steps) on 16 vCPUs (AMD EPYC), summing to 15 min.", "r²SCAN+rVV10 single point with band energies, 2 runs (80 atoms, 12 k-points, spin-polarised, cell with vacuum): 4.9 min (bands at 30 k-points) and 5.3 min (bands at 37 k-points) on 16 vCPUs.", "HSE06 single point with band energies, 2 runs (80 atoms, bands at 1 k-point, spin-polarised): 2.3 min (4 k-points, cell with vacuum) and 2.6 min (9 k-points) on 32 vCPUs.", "Together these used 12 vCPU-hours."]}}